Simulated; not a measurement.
{"formula": "C8H15NO6", "space_group": "P2_1", "property": "effective masses", "method": {"name": "r²SCAN+rVV10 without spin–orbit coupling or phonons, as the bare bands' conductivity masses, averaged over each edge's carriers at 300 K", "program": "The DFT code and BoltzTraP2 26.3.1"}, "notes": ["A carrier's mass is the harmonic mean over directions.", "The distance to the next band is the least at one k-point, among the states within 0.1 eV of the edge.", "A density-of-states mass gives the effective density of states at 300 K, and can lie under the conductivity mass where a band isn't parabolic.", "Coordinates of k are in the reciprocal axes of the conventional cell.", "The remaining notes are on the crystal's structure and ground state.", "In a crystal of molecules, the gap in r²SCAN+rVV10 was typically 35 to 45% narrower than by G₀W₀ in our tests."], "structure": {"cell": {"a": 4.479, "b": 15.596, "c": 6.83, "beta": 100.82}, "sites": [["C", "2a", -0.0181, 0, 0.0261], ["C", "2a", 0.0129, 0.1318, 0.3226], ["C", "2a", 0.0704, 0.2755, 0.4724], ["C", "2a", 0.0827, 0.9735, 0.2433], ["C", "2a", 0.1335, 0.6413, 0.8979], ["C", "2a", 0.1446, 0.4278, 0.1122], ["C", "2a", 0.2144, 0.0524, 0.3625], ["C", "2a", 0.4986, 0.7206, 0.1124], ["H", "2a", 0.0176, 0.8745, 0.907], ["H", "2a", 0.0262, 0.4834, 0.3479], ["H", "2a", 0.0361, 0.1646, 0.0168], ["H", "2a", 0.1187, 0.4504, 0.7021], ["H", "2a", 0.1692, 0.6263, 0.5914], ["H", "2a", 0.1771, 0.0284, 0.9723], ["H", "2a", 0.2342, 0.3277, 0.5122], ["H", "2a", 0.2674, 0.8656, 0.3543], ["H", "2a", 0.32, 0.7419, 0.1902], ["H", "2a", 0.3593, 0.4055, 0.0758], ["H", "2a", 0.3435, 0.2733, 0.8934], ["H", "2a", 0.4033, 0.2144, 0.371], ["H", "2a", 0.4305, 0.0652, 0.3145], ["H", "2a", 0.4659, 0.0071, 0.6119], ["H", "2a", 0.3837, 0.1658, 0.8083], ["O", "2a", 0.1942, 0.7806, 0.4984], ["O", "2a", 0.2083, 0.4556, 0.3147], ["O", "2a", 0.2521, 0.5626, 0.9803], ["O", "2a", 0.2677, 0.0368, 0.5713], ["O", "2a", 0.3097, 0.9095, 0.2598], ["O", "2a", 0.3716, 0.6989, 0.9103], ["N", "2a", 0.1848, 0.2085, 0.391]], "relaxed_in": "r²SCAN+rVV10", "starting_structure": "a measured one from the Crystallography Open Database"}, "values": {"electron_mass_mₑ": 13, "electron_masses_by_direction_mₑ": {"at 4° from the normal to the bc plane": 6.3, "at 4° from c": 17, "along b": 50}, "electron_density_of_states_mass_mₑ": 9.5, "effective_density_of_conduction_states_at_300_K_per_cm3": 7.3e+20, "conduction_bottom_at": "zone-boundary point k = (0.5, 0, −0.5)", "distance_to_the_next_conduction_band_eV": 0.0, "hole_mass_mₑ": 5.0, "hole_masses_by_direction_mₑ": {"along [101]": 1.8, "along b": 36, "at 25° from [10−1]": 42}, "hole_density_of_states_mass_mₑ": 11, "effective_density_of_valence_states_at_300_K_per_cm3": 8.8e+20, "valence_top_at": "near k = (0.22, 0, −0.19)", "distance_to_the_next_valence_band_eV": 0.0}, "ground_state": {"method": "r²SCAN+rVV10", "program": "dft", "energy_above_hull_meV_per_atom": 206, "magnetic_order": "none"}, "notes_on_the_results": {"on_the_method": {"known_error": "We have no test on crystals of molecules or on bands as narrow as its electrons' and holes', whose masses depend strongly on the functional, and whose real carriers often hop as small polarons."}}, "run_times": {"this_property": ["r²SCAN+rVV10 single point with band energies, 5 runs (60 atoms, 20 k-points): from 13 s (bands at 42 k-points) to 2.0 min (bands at 320 k-points) on 16 vCPUs, summing to 4.8 min.", "BoltzTraP2, band interpolation and Boltzmann transport (60 atoms, 6 bands, 336 irreducible k-points): 4 s on 4 vCPUs (Intel Xeon).", "Together these used 77 vCPU-minutes."]}}